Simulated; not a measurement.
{"formula": "K2UNpS6", "space_group": "P2_1/c", "property": "refractive index and optical absorption", "method": {"name": "r²SCAN+rVV10 by independent particles, moved to HSE06's gap, without excitons, local fields, phonons or spin–orbit coupling", "program": "dft", "known_error": "In our test on PbTe, whose gap spin–orbit coupling nearly closes, this method falsely made it a solar cell of 28% efficiency."}, "notes": ["Spin–orbit coupling, which is left out, splits a partly filled f shell, and may change the gap and this spectrum markedly.", "The onsets share the error of HSE06's gap. We have no test on such magnets, and in our tests on four magnetic dioxides of actinides HSE06 missed the measured gap by 0.3 eV on average.", "Coordinates of k are in the reciprocal axes of the conventional cell.", "The remaining notes are on the crystal's structure and ground state.", "A partly filled 5f shell has several states in r²SCAN, and a calculation can end in one that is up to 0.1 eV per atom above the lowest, with another gap and another ranking of the magnetic orders.", "The ground state's moments on neptunium are the spins alone, without the orbital moments that spin–orbit coupling brings. The real moments on neptunium, and their order, may be quite different, or they may vanish.", "r²SCAN puts the filled 5f levels of neptunium too high and the empty ones too low, so the real gap may be much wider than r²SCAN's.", "The ground state's two gaps alone don't show whether spin–orbit coupling has inverted the bands.", "With spin–orbit coupling a gap in r²SCAN+rVV10 is usually too narrow, unless the bands are inverted, so it needn't be nearer the real one than the gap without.", "r²SCAN+rVV10 can choose the wrong magnetic order, or give one to a crystal that really has none."], "caution": "Some of these results are doubtful; see the notes after them.", "structure": {"cell": {"a": 7.181, "b": 7.24, "c": 12.5, "beta": 125}, "sites": [["K", "4e", 0.2425, 0.0363, 0.75], ["U", "2a", 0, 0, 0], ["Np", "2d", 0.5, 0, 0.5], ["S", "4e", 0.174, 0.217, 0.4688], ["S", "4e", 0.2517, 0.7061, 0.4687], ["S", "4e", 0.3051, 0.008, 0.2443]], "relaxed_in": "r²SCAN+rVV10", "starting_structure": "a calculated one from the Alexandria database"}, "values": {"refractive_index_at_long_wavelengths": 2.84, "electronic_permittivity": 8.06, "refractive_index_at_589_nm": 2.8, "refractive_index_at_589_nm_by_polarisation": {"at 55° from c": 2.7, "at 20° from a": 2.82, "along b": 2.88}, "birefringence_at_long_wavelengths": 0.029, "birefringence_at_589_nm": 0.174, "abbe_number": null, "onset_of_direct_absorption_at_1_per_μm_eV": 1.56, "onset_above_band_gap_eV": 0.11, "onset_of_direct_absorption_at_10_per_μm_eV": 1.76, "direct_absorption_at_589_nm_per_μm": 30, "efficiency_of_an_ideal_solar_cell_0.5_μm_thick_by_direct_absorption_percent": 29.0}, "ground_state": {"method": "r²SCAN+rVV10", "program": "dft", "energy_above_hull_meV_per_atom": 64, "magnetic_order": "ferromagnetic"}, "notes_on_the_results": {"notes": ["Spin–orbit coupling takes much of r²SCAN+rVV10's gap, so this spectrum, which lacks it, may be far from the real one.", "Every transition is moved up by 1.00 eV, which makes the least direct gap 1.49 eV, as in HSE06. The band gap in HSE06 is 1.45 eV, and without phonons nothing is absorbed between the two.", "The transition across r²SCAN+rVV10's least direct gap, at the zone-boundary point k = (0.5, 0, 0), is weak: its Kane energy 2|p|²/m is 0.14 eV, as a mean over polarisations. That is summed over the 2 transitions within about 0.03 eV of the lowest. The first transition at that point whose mean Kane energy is 1 eV or more lies 2.82 eV higher.", "The polarisations' onsets lie close together: their spread, from where one reaches 1 per μm to where all do, is 0.05 eV.", "Up to 8 eV, the mean ε₂, smoothed by 0.1 eV, has peaks of 9.5 at 2.0 eV, 7.2 at 2.6 eV and 8.0 at 5.1 eV.", "Light of 589 nm lies above the direct gap, so the index there is the real part of a complex one, which we haven't tested and which can change fast with the wavelength. The mean index doesn't rise from 656 nm to 486, where it is 3.90 and 2.80, so it has no Abbe number.", "Sunlight (AM1.5G) offers 30.9 mA/cm² above the band gap of 1.45 eV, of which a film 500 nm thick on a mirror, with no reflection at its front, absorbs 27.4. With only the radiative loss of a perfect absorber with that gap, a film's efficiency would be 29.0%. That is as uncertain as the absorption near the edge.", "The shift exceeds the gap that it corrects, so the strength of the absorption near the edge is uncertain. Where that absorption is strong, the index is uncertain too, even at long wavelengths. In a magnet one shift for all transitions is crude, and those within an ion's own shell, which colour many such crystals, are missing. With uranium and Np, spin–orbit coupling could lower the edge by anything from almost nothing to about 1.2 eV, and no value from this spectrum is corrected for that. If p, d or f levels of uranium and Np form a band edge, spin–orbit coupling mixes them, which can brighten a weak or forbidden transition, though not one that parity forbids. r²SCAN+rVV10 misplaces the f levels of uranium and Np, so the transitions from or to them are unreliable."]}, "run_times": {"this_property": ["HSE06 single point with band energies (20 atoms, 18 k-points, bands at 8 k-points, spin-polarised): 33 min on 16 vCPUs (Intel Xeon).", "PBEsol+U single point, 2 runs (20 atoms, 4 k-points, spin-polarised): 44 to 76 s each on 4 vCPUs (Intel Xeon).", "PBEsol+U search for the lowest filling of the orbitals (20 atoms, 4 k-points, spin-polarised, light settings): 9.0 min on 4 vCPUs (Intel Xeon).", "HSE06 single point with band energies, with its SCF unconverged, 2 runs (20 atoms, 18 k-points, bands at 8 k-points, spin-polarised): 1.8 to 3.1 min each on 32 vCPUs (Intel Xeon).", "r²SCAN+rVV10 single point with independent-particle optics, 2 runs (20 atoms, 72 k-points, spin-polarised): 3.6 min (1 k-point for the optics, 74 empty bands) and 38 min (144 empty bands, k·p interpolation between the k-points) on 16 vCPUs (Intel Xeon).", "Together these used 23 vCPU-hours."]}}